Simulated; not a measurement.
{"fragment": "CH3N(CH)CH3", "formula": "C3H7N", "face": "RhAl(110)", "about": "Part of a network of reactions for the thermal atomic layer deposition of RhAl on itself. The slab was cut from the crystal at rev-vdW-DF2's lattice (a = 2.990 Å), and is 6.4 Å thick, with its lowest 50% of atoms held and Al and Rh outermost. In rev-vdW-DF2 it had the lowest surface energy of 8 endings of 5 low-index faces that aren't polar, each in its smallest cell, at chemical potentials midway between those of the film's equilibria with its two neighbouring solids. In rev-vdW-DF2's tests of this slab with Cl, CO and an adatom, a finer k-mesh than the energies' moved an energy of adsorption by up to 0.04 eV (2.3%), a wider cell (where the site was the same) by 0.009 eV (0.5%), and more held layers by 0.06 eV (3.7%), where the percentages are of those energies' mean size.", "method": "Plane-wave PAW DFT. rev-vdW-DF2 made the structures and vibrations, from starts that learned potentials proposed, and r²SCAN+rVV10, optB88-vdW and RPBE are single points on those structures. optB88-vdW is close kin to rev-vdW-DF2, so their agreement shows little, and RPBE has no dispersion, so it binds large fragments too weakly. A star marks what is adsorbed. Each fragment is alone in its cell on a clean face, where a film that grows is crowded and rough. Energies are electronic, with no zero-point energy unless they say so. The slab is Al32Rh32, with its lowest 32 atoms held, in a cell of 1.01 nm² by 25 Å, with a dipole correction. Its k-mesh is 2×2 shifted for structures and 3×3 for energies, which are extrapolated from a Gaussian smearing of 0.2 eV. Each energy had a search for lower electronic states. rev-vdW-DF2's also tested for a magnet, and the other methods have spin only where it found one. Free molecules and solids were relaxed in rev-vdW-DF2 too, in cells and meshes of their own, and each method has one cutoff for them and the slab. Atoms count as bonded within 1.22 times the sum of their covalent radii plus 0.1 Å, and hollows of different stacking aren't told apart. Wavenumbers are with the slab held still, so by the reduced mass the stretch of a bond to one of its atoms is too low, by up to about half where that atom is much the lighter.", "search": "The learned potential PET-MAD relaxed 112 starts, which were made by docking it at random sites. It then tried 64 changes to the lowest. Another learned potential relaxed 144 more starts. DFT relaxed 5 of the proposed structures.", "known_errors": ["Against 9 binding energies of H, O and small molecules on Ru, Rh and Ir, derived from measurements, the mean absolute error was 0.33 eV (29% of the mean size) in rev-vdW-DF2, 0.49 (43%) in r²SCAN+rVV10, 0.33 (29%) in optB88-vdW and 0.29 (25%) in RPBE. In rev-vdW-DF2, all of them were too strong. RPBE's error is mostly that of NH₃ and two alkanes, which it binds too weakly or not at all. In rev-vdW-DF2, 7 differences between them of over 0.2 eV (0.61 on average) were 25% off, and 100% had the right sign. So rev-vdW-DF2 missed our pass mark (0.2 eV and 25%, with differences under 50% off and 85% right in sign). Trends between faces are barely tested. No measured case had a halogen, a precursor or a large ligand, or was on Mo or a compound.", "A random 75 early fragments were searched again, about three times as hard and from another seed. In rev-vdW-DF2 that found a state over 0.1 eV lower (3% of a mean formation energy) in 6 of them, by at most 0.8 eV. The larger ones among them had had about 50 to 65 starts on PET-MAD, where later ones have 112."], "formation_energy_eV": {"reaction": "3 CH4(g) + NH3(g) → CH3N(CH)CH3* + 4 H2(g)", "rev-vdW-DF2": 2.72, "r²SCAN+rVV10": 3.03, "optB88-vdW": 2.7, "RPBE": 3.91, "range": "1.21 eV, 39% of their mean size (0.33 eV without RPBE)", "signs": "agree"}, "in_rev-vdW-DF2": {"bonded": "C to 1 Rh", "bonds_to_the_slab_Å": {"C1–Rh(s)": [2.0]}, "own_bonds_Å": {"C1–N3": 1.32, "N3–C4": 1.47, "N3–C8": 1.46}, "bader_charge_e": 0.11, "bader_charges_e": {"C1": 0.39, "N3": -1.12, "C4": 0.33, "C8": 0.3}, "work_function_eV": {"clean": 5.05, "with_it": 3.56}, "d_band_centre_of_the_bonded_atoms_when_clean_eV": -1.61, "largest_move_of_a_slab_atom_Å": 0.2, "wavenumbers_cm-1": "23 55 66 113 145 185 223 269 383 445 668 850 873 1004 1080 1109 1127 1147 1350 1363 1393 1393 1410 1432 1444 1512 2861 2939 2961 2965 2993 2996 3058", "poses_and_their_eV_above_it_on_the_structures_mesh": [["C to 1 Rh", 0.0], ["C to 1 Al and 2 Rh; N to 1 Al", 0.01], ["C to 1 Rh", 0.05], ["C to 2 Al and 1 Rh; N to 1 Al", 0.18]], "structure_Å": "C1 0.00 0.00 2.01; H2 0.60 0.86 2.34; N3 -0.43 -0.65 3.08; C4 -0.09 -0.19 4.43; H5 0.46 -0.99 4.96; H6 0.53 0.70 4.38; H7 -1.01 0.03 4.99; C8 -1.26 -1.85 3.08; H9 -0.70 -2.69 3.53; H10 -1.53 -2.11 2.04; H11 -2.17 -1.67 3.66; Rh(s) -0.14 -0.18 0.02"}, "run_times": ["a search for a fragment's poses with the learned potential PET-MAD (75 atoms): 377 s on 16 vCPUs (AMD EPYC).", "relaxations with a learned potential, and not DFT (75 atoms): 23 s on one shared H100.", "rev-vdW-DF2 relaxation of a slab, 6 runs (64 to 75 atoms): 21 to 433 s each on 16 vCPUs (AMD EPYC, Intel Xeon).", "rev-vdW-DF2 single point on a slab, with a search for lower electronic states, 4 runs (64 to 75 atoms): 12 to 433 s each on 16 vCPUs (AMD EPYC, Intel Xeon).", "r²SCAN+rVV10 single point on a slab, with a search for lower electronic states, 2 runs (64 to 75 atoms): 72 to 78 s each on 16 vCPUs (AMD EPYC).", "optB88-vdW single point on a slab, with a search for lower electronic states, 2 runs (64 to 75 atoms): 21 to 33 s each on 16 vCPUs (AMD EPYC).", "RPBE single point on a slab, with a search for lower electronic states, 2 runs (64 to 75 atoms): 18 to 30 s each on 16 vCPUs (AMD EPYC).", "rev-vdW-DF2 force constants of an adsorbate by finite differences in the DFT code, 2 runs (75 atoms): 350 to 487 s each on 16 vCPUs (AMD EPYC, Intel Xeon)."]}